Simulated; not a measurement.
{"formula": "C22H28Cl6O9", "space_group": "R3m", "property": "orbital make-up of the electronic states", "method": {"name": "r²SCAN+rVV10, with Löwdin's projections of the states", "program": "our DFT code", "known_error": "In our tests on 61 crystals, our DFT code and VASP agreed within 0.05 eV on a centre and 1 point on a share nine times in ten, but another choice of orbitals often changes a share by 10 to 60% of itself, and typically moves a centre by 0.1 eV, or by 0.3 for an early metal's d and 0.7 for a metal's p."}, "notes": ["Our DFT code projects the states on free atoms' orbitals, made orthogonal by Löwdin's method, and our own script averages over energy, so counts and shares are approximate.", "A shell's centre is the mean energy of the middle 80% of its filled states, over all its element's atoms, and its marks are the means around their 10% and 90% points. Its count includes its share of the bonds, so a formally empty shell has one too.", "What a shell has below the lowest energy that is counted, as in the 2s bands of N, O and F, is left out, so its count can be short.", "Energies are from the valence-band top, and states are counted down to −12 eV. A shell may have gaps between its marks, so its centre is a mean and needn't be a level. Weight in a distant band can pull a mark far out, and the centre too.", "The shares of the highest filled and the lowest empty state are means over any states that are degenerate with them. Those within 0.3 eV can differ, since a flatter band nearby can outweigh that state.", "The remaining notes are on the crystal's structure and ground state.", "In a crystal of molecules, the gap in r²SCAN+rVV10 was typically 35 to 45% narrower than by G₀W₀ in our tests."], "caution": "Some of these results are doubtful; see the notes after them.", "structure": {"cell": {"a": 18.441, "c": 6.704}, "sites": [["C", "3a", 0, 0, 0], ["C", "9b", 0.1532, 0.8468, 0.7772], ["C", "18c", 0.0327, 0.1866, 0.6062], ["C", "18c", 0.0577, 0.2546, 0.7682], ["C", "18c", 0.0758, 0.2237, 0.4103], ["H", "3a", 0, 0, 0.8384], ["H", "9b", 0.1758, 0.8242, 0.6551], ["H", "18c", 0.023, 0.3508, 0.5133], ["H", "18c", 0.0334, 0.2223, 0.9105], ["H", "18c", 0.0527, 0.2494, 0.2987], ["H", "18c", 0.1858, 0.484, 0.2668], ["O", "9b", 0.0687, 0.9313, 0.668], ["O", "18c", 0.0233, 0.3065, 0.7263], ["Cl", "9b", 0.1851, 0.8149, 1.0003], ["Cl", "9b", 0.2807, 0.7193, 0.7523]], "relaxed_in": "r²SCAN+rVV10", "starting_structure": "a measured one from the Crystallography Open Database"}, "values": {"filled_shells": {"C 2p": {"electrons_per_atom": 2.6, "centre_eV": -5.16, "lower_mark_eV": -9.2, "upper_mark_eV": -1.1}, "H 1s": {"electrons_per_atom": 0.6, "centre_eV": -5.91, "lower_mark_eV": -9.9, "upper_mark_eV": -2.3}, "O 2p": {"electrons_per_atom": 4.7, "centre_eV": -3.97, "lower_mark_eV": -8.6, "upper_mark_eV": -0.8}, "Cl 3p": {"electrons_per_atom": 5.1, "centre_eV": -2.65, "lower_mark_eV": -6.1, "upper_mark_eV": -1.4}}, "shares_within_0.3_eV_of_the_valence_band_top_percent": {"C 2p": 52, "O 2p": 31, "Cl 3p": 7, "H 1s": 5, "the rest": 4}, "shares_within_0.3_eV_of_the_conduction_band_bottom_percent": {"C 2p": 31, "Cl 3p": 30, "H 1s": 4, "O 2p": 1, "the rest": 34}, "shares_of_the_highest_filled_state_percent": {"C 2p": 54, "O 2p": 30, "Cl 3p": 7, "H 1s": 5, "the rest": 4}, "shares_of_the_lowest_empty_state_percent": {"Cl 3p": 41, "C 2p": 12, "H 1s": 3, "the rest": 43}}, "ground_state": {"method": "r²SCAN+rVV10", "program": "our DFT code", "energy_above_hull_meV_per_atom": 286, "magnetic_order": "none"}, "notes_on_the_results": {"notes": ["The rest of the states lies in shells that aren't named, such as most elements' outer s, or in no orbital, as between the atoms. At the lowest empty state it is so large that the named shells are a poor description.", "The remaining notes are on the crystal's structure and ground state.", "Its volume ends 5% smaller than in the measured structure from which it began. The calculation leaves out thermal and zero-point expansion."]}, "run_times": {"this_property": ["Our DFT code, r²SCAN+rVV10 single point with density of states (65 atoms, 4×4×4 k-mesh, 9×9×9 k-mesh for the density of states): 2.4 min on 16 vCPUs (AMD EPYC)."]}}